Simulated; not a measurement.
{"property": "capture of carriers at a defect's level", "host": "monoclinic HfO₂", "formula": "HfO2", "space_group": "P2_1/c", "defect": "Ca on a site of Hf next to Mg on a site of Hf", "symbol": "Ca_Hf–Mg_Hf", "level": "(0/-1)", "method": "Every value is calculated by DFT, and not measured, in our plane-wave PAW DFT code. Each is under its method's name: the screened hybrid HSE06; DD-r²SCAN, which is r²SCAN with a share of 1/ε∞ = 0.22 of unscreened exact exchange; the middle-range hybrid HISS; or plain r²SCAN, whose gap is too narrow. The cell has 144 sites, on r²SCAN's lattice, with one mean-value k-point and smooth cutoffs centred on 510 eV (HSE06 and HISS) and 540 eV (DD-r²SCAN and r²SCAN). Each charge's start came from a search of many sites, shapes and spins in r²SCAN and HSE06, on an earlier build. HSE06 relaxed those starts. To find two states that a downhill path joins, one charge's structure is then given the other charge and relaxed. Each method relaxed both states at those spins, and followed each along the line through the minima, with closed shells kept unpolarised. Lower electronic states were searched for at both minima's structures, and not at the other points. The points take a looser SCF tolerance than the default, which moved a test's energy by under 0.2 meV. Where the carrier leaves its orbital on the defect, the difference of the two curves is extended as a straight line. Levels have Kumagai and Oba's correction (Phys. Rev. B 89, 195205), and count from that method's own band edges. The ions beyond the cell are added, as a second vibration that a point charge displaces, to the relaxation energies, Huang–Rhys factors, light, barriers and cross-sections. Cross-sections follow Alkauskas, Yan and Van de Walle (Phys. Rev. B 90, 075202), on each method's anharmonic curves. All take HSE06's electron–phonon coupling with the bands within 26 meV of the edge, uncorrected for the cell's charge, and a point charge's Sommerfeld factor at HSE06's harmonic mean mass. That analysis is by our own code. There is no spin–orbit coupling, dispersion term, vibrational entropy or narrowing of the gap by vibrations.", "lab_check": {"result": "This kind missed most of the marks that were set before it was compared with measurements. Only its levels passed. The figures are HSE06's, mostly for Si, Ge and GaN, and no gate oxide or silicon nitride was checked.", "levels": "Passed in HSE06 and DD-r²SCAN, and missed in the other two. 55 of 57 were found, and missed by 0.13 eV on average (10% of the gap), and by up to 0.67. DD-r²SCAN's missed by 0.13, HISS's by 0.18 and r²SCAN's by 0.28. Differences within a host missed by 0.14 eV, which is 90% of their mean size, though those over 0.2 eV had the right sign in 93% of pairs. The only three in oxides (Ga₂O₃ and ZnO) were all about 0.4 eV too shallow (34 to 71% of their depth). HSE06's gaps of GaN and AlN are 8% too narrow, and the other hybrids' 5 to 16% too wide. Oxides' gaps may be further off.", "relaxation_energies": "Missed. 20 were too large by 0.17 eV on average (53% of the measured mean), as an offset and not a factor, and the other hybrids' were larger still. In GaN about 0.07 eV of that comes from how the measured ones are defined. Changes within a host were good to 28%, and those over 0.1 eV had the right sign in 96% of pairs. Ten phonon energies were 37% too low, largely as they leave out the ions beyond the cell.", "light": "Missed. All 16 energies were too low, by 0.45 eV on average (17%; DD-r²SCAN's missed by 12% and HISS's by 11%) and by up to 1.3 in ZnO, though changes over 0.2 eV within a host all had the right sign. Ten widths in GaN were within 11% on average, but their order was unreliable.", "cross_sections": "Missed badly. 30 of 44 got a value. The 16 that release under three times their relaxation energy were off by a median factor of 10, and by up to 10⁵. The other 14 were off by a median factor of about 6,000, and by up to 10¹⁰ or more, nearly all too low, as were all 7 at attractive centres.", "barriers": "Missed. The cross-sections' own had a value for only 11, which missed by 0.02 eV on average, or as much as their size. Of the 16 classical barriers on the curves, 8 were under 0.1 eV, and the rest were 0.12 to 2.3 eV. So a high barrier or a small cross-section here doesn't show that the real capture is slow."}, "known_error": "A random sample, of 69 levels of 25 defects, was repeated in HSE06 in a cell about twice as large, at one k-point. In gaps over 2 eV the levels moved by 0.3% of the gap on average, the relaxation energies by 1.5% of their mean and the barriers by 5% of theirs. In narrower gaps those were 1.3%, 7% and 27%, the last mostly in a few cases. Cross-sections typically moved under twofold, but at worst by over 10⁵ (in Ge). By the later, fuller set of those repeats, about one in nine distances between the minima, and one in seven Huang–Rhys factors, moved by 10% or more. Searching 26 crossings in all coordinates changed their barriers by about 20% of their mean, and lowered 5 by over 0.1 eV. In a small cell, VASP's HSE06 repeated 172 sums of the two relaxation energies to 0.3% of their mean in the wider gaps, and to 0.5% in the narrower. In one more it ended in another electronic state, and was 55% higher. A barrier that rests on an extended curve is rough. Searching 61 defects again, with three times the random moves, found a lower state at 7 of their 183 stable charges (4%).", "definitions": "Q is the mass-weighted distance along the straight line from the higher charge's minimum (x = 0) to the lower's (x = 1). A charge's relaxation energy is its energy at the other's structure above its own minimum. Its phonon energy is from the cell's curvature along Q about that minimum, and its Huang–Rhys factor counts the phonons in its relaxation. A barrier on the curves is the least classical energy at which the two states meet, with the carrier at its band's edge. Tunnelling or a crossing off the line can make a real activation energy far lower, and a repulsive centre's field adds to it. Marcus's is (released − λ)²/4λ, for the mean relaxation energy λ, where the two are within twofold. A capture is inverted if it releases more than the final charge's relaxation energy. Light's energies are vertical ones, between the level and that band's edge. They're given where they lie in the gap and both charges keep the carrier on the defect, and don't show that it glows. A width is at half height, for a Gaussian. It takes one vibration along the line for all those in the cell, and so is narrower than they would give wherever soft and stiff ones both take part. A cross-section is for direct capture by many phonons alone, into one final structure, and is the coefficient over √(3kT/m), with the density-of-states mass. It leaves out capture through excited or hydrogen-like states, other vibrations, Auger capture and light, so a real one can be far larger. The carrier is taken to be in its band, though many oxides trap holes by themselves. A host's atom between the sites, with an empty site beside it, has sometimes just swung aside by about 1 Å, with its bonds whole. A small v is a vacancy.", "notes_with_values_in_HSE06_unless_they_name_another_method": ["In this host HSE06 traps a hole with no defect, about 0.11 eV from its band's edge. So a defect binds one only by as much as its level is deeper than that.", "Some of these results are doubtful; see the notes after them."], "band_gap_eV": {"HSE06": 5.72, "DD-r²SCAN": 6.58, "HISS": 6.58, "r²SCAN": 4.59}, "level_above_valence_band_eV": {"HSE06": 0.6, "DD-r²SCAN": 1.09, "HISS": 1.13}, "distance_between_the_minima_u½Å": {"HSE06": 3.48, "DD-r²SCAN": 3.67, "HISS": 3.79}, "longest_move_of_an_atom_Å": {"HSE06": 0.16, "DD-r²SCAN": 0.17, "HISS": 0.18}, "part_of_each_relaxation_energy_from_ions_beyond_the_cell_eV": 0.28, "states": [{"charge": 0, "net_spin_μB": 0, "structure_in_HSE06": "One O lies between the sites, with 1 O at 1.31 Å, 1 Mg at 2.33 Å, 1 Hf at 2.67 Å and 1 Ca at 2.72 Å. One Ca lies on a 7-fold site of Hf, with 7 O at 2.18 to 2.72 Å. One Mg lies 0.35 Å from a 7-fold site of Hf, with 7 O at 2.03 to 2.33 Å. A 3-fold site of O is empty, 1.57 Å from the O, 2.05 Å from the Ca and 2.34 Å from the Mg.", "relaxation_is_a_rough_one_from_an_extended_curve_in": "HSE06, DD-r²SCAN and HISS", "relaxation_energy_eV": {"HSE06": 1.06, "DD-r²SCAN": 1.13, "HISS": 1.36}, "phonon_energy_meV": {"HSE06": 24, "DD-r²SCAN": 24, "HISS": 25}, "Huang_Rhys_factor": {"HSE06": 36.0, "DD-r²SCAN": 38.0, "HISS": 46.0}}, {"charge": -1, "net_spin_μB": 1, "structure_in_HSE06": "One O lies between the sites, with 1 O at 1.31 Å, 1 Mg at 2.35 Å, 1 Hf at 2.65 Å and 1 Ca at 2.72 Å. One Ca lies on a 7-fold site of Hf, with 7 O at 2.18 to 2.72 Å. One Mg lies 0.33 Å from a 7-fold site of Hf, with 7 O at 2.05 to 2.35 Å. A 3-fold site of O is empty, 1.59 Å from the O, 2.04 Å from the Ca and 2.32 Å from the Mg.", "relaxation_energy_eV": {"HSE06": 1.3, "DD-r²SCAN": 1.4, "HISS": 1.49}, "phonon_energy_meV": {"HSE06": 28, "DD-r²SCAN": 28, "HISS": 28}, "Huang_Rhys_factor": {"HSE06": 40.0, "DD-r²SCAN": 43.0, "HISS": 46.0}}], "electron_capture": {"reaction": "Ca_Hf–Mg_Hf(0) + e⁻ → Ca_Hf–Mg_Hf(-1)", "centre": "neutral", "energy_released_eV": {"HSE06": 5.12, "DD-r²SCAN": 5.49, "HISS": 5.45}, "barrier_rests_on_an_extended_curve_in": "HSE06, DD-r²SCAN and HISS", "barrier_on_the_curves_eV": {"HSE06": "over 2.5", "DD-r²SCAN": "over 2.5", "HISS": "over 2.5"}, "Marcus's_barrier_eV": {"HSE06": "over 2.5", "DD-r²SCAN": "over 2.5", "HISS": "over 2.5"}, "emitted_light_eV": {"HSE06": 3.82, "DD-r²SCAN": 4.09, "HISS": 3.95}, "its_width_at_0_K_eV": {"HSE06": 0.53, "DD-r²SCAN": 0.54, "HISS": 0.55}, "doubts_on_the_cross_section": "In HSE06 the capture releases over three times its relaxation energy, where one vibration gives far too little, and other routes usually take over. The coupling along the line is very weak, as it is where symmetry forbids it, so other vibrations, or a band just past the edge, may carry the capture.", "direct_multiphonon_cross_section_at_300_K_cm²": {"HSE06": "under 1e-24", "DD-r²SCAN": "under 1e-24", "HISS": "under 1e-24"}, "in_HSE06": {"coupling_eV_per_u½Å": 0.0028, "coupling_taken_at": "Ca_Hf–Mg_Hf(0)", "Sommerfeld_factor_at_300_K": 1.0}}, "hole_capture": {"reaction": "Ca_Hf–Mg_Hf(-1) + h⁺ → Ca_Hf–Mg_Hf(0)", "centre": "attractive", "energy_released_eV": {"HSE06": 0.6, "DD-r²SCAN": 1.09, "HISS": 1.13}, "barrier_rests_on_an_extended_curve_in": "HSE06, DD-r²SCAN and HISS", "barrier_on_the_curves_eV": {"HSE06": 0.06, "DD-r²SCAN": 0.0, "HISS": 0.01}, "Marcus's_barrier_eV": {"HSE06": 0.07, "DD-r²SCAN": 0.01, "HISS": 0.02}, "absorbed_light_that_frees_the_carrier_eV": {"HSE06": 1.9, "DD-r²SCAN": 2.49, "HISS": 2.62}, "doubts_on_the_cross_section": "A value over 1.4e-14 cm² passes what s-wave scattering allows at 300 K, so it only shows that the capture is very fast.", "direct_multiphonon_cross_section_at_300_K_cm²": {"HSE06": 1.9e-13, "DD-r²SCAN": 1.7e-12, "HISS": 1e-12}, "its_range_among_the_hybrids_in_decades": 1.0, "in_HSE06": {"coupling_eV_per_u½Å": 0.047, "coupling_taken_at": "Ca_Hf–Mg_Hf(0)", "Sommerfeld_factor_at_300_K": 15.0, "coefficient_at_300_K_cm³_per_s": 1.3e-06, "cross_section_cm²": {"150 K": 2.3e-13, "450 K": 1.7e-13}, "its_activation_energy_near_300_K_eV": -0.01}}, "agreement_between_methods": {"the_level_lies": {"in the gap's lower half": "HSE06, DD-r²SCAN and HISS"}, "the_lower_barrier_on_the_curves_is": {"the hole's": "HSE06, DD-r²SCAN and HISS"}, "the_electron's_capture_is": {"inverted": "HSE06, DD-r²SCAN and HISS"}, "the_hole's_capture_is": {"not inverted": "HSE06, DD-r²SCAN and HISS"}, "range_of_λ_among_the_hybrids_as_percent_of_its_mean": 19}, "atoms_in_HSE06": {"orbital_that_takes_the_carrier": "By Löwdin's projections at x = 0.5 and one k-point, which can make like atoms differ, it has 57% on O10 (mostly p), 8% on O13 (mostly p) and 8% on O7 (mostly p), and 6% on the half of the atoms that is furthest from the defect.", "bonds_and_near_distances_that_change_most_Å_from_0_to_-1": ["Hf2–O10 2.256 → 2.044", "Hf2–O17 2.134 → 2.288", "Hf1–O10 2.093 → 1.986", "Hf1–O14 2.090 → 2.177", "Hf3–O13 2.212 → 2.141", "Hf1–O8 2.030 → 2.089"], "columns": "atom | place at x = 0, in Å from the defect's middle | move to x = 1, in Å | moments at x = 0 and 1, in μB | Bader charges likewise", "nearest_atoms": ["O1 | -0.40 -0.92 0.41 | -0.04 0.00 0.01 | -0.54 0.55 | -0.35 -0.35", "Ca1 | -1.53 1.50 -0.10 | 0.02 0.03 0.05 | 0.00 0.01 | 1.59 1.59", "Mg1 | 1.71 -1.10 -0.57 | -0.01 0.02 0.01 | -0.01 0.01 | 1.77 1.76", "O2 | -0.34 -1.92 -0.43 | 0.01 0.00 0.01 | -0.35 0.35 | -0.54 -0.55", "O3 | 2.54 -2.58 -1.68 | -0.01 0.00 0.01 | 0.00 0.00 | -1.44 -1.44", "O4 | 3.07 0.15 -1.48 | 0.00 0.00 0.00 | 0.00 0.00 | -1.45 -1.46", "O5 | 0.60 -0.25 -2.17 | 0.00 0.01 0.00 | 0.00 0.00 | -1.42 -1.42", "O6 | 2.10 -2.51 0.97 | -0.01 0.02 0.00 | 0.00 0.00 | -1.44 -1.44", "O7 | -0.28 3.16 -0.73 | 0.02 -0.01 -0.06 | 0.05 0.00 | -1.34 -1.36", "O8 | 2.41 0.07 1.14 | -0.07 0.04 0.00 | 0.00 0.00 | -1.44 -1.46", "O9 | -2.24 -0.01 -1.55 | 0.01 0.01 0.01 | 0.00 0.00 | -1.40 -1.40", "O10 | -0.59 2.21 1.88 | -0.07 0.01 0.04 | 0.76 0.00 | -0.86 -1.37", "O11 | -2.70 2.68 -1.72 | 0.00 0.00 -0.01 | 0.00 0.00 | -1.40 -1.41", "O12 | -2.71 -0.03 1.22 | -0.01 -0.01 0.01 | -0.01 0.01 | -1.39 -1.38", "Hf1 | 1.18 1.17 2.31 | -0.15 0.07 -0.01 | 0.00 0.00 | 2.71 2.72", "O13 | -0.22 -0.20 2.86 | 0.03 -0.12 0.02 | 0.06 0.01 | -1.33 -1.36", "Hf2 | -2.01 3.80 2.60 | 0.10 -0.10 -0.04 | 0.01 0.00 | 2.77 2.76", "O14 | 2.15 0.11 3.83 | -0.03 0.02 0.00 | 0.00 0.00 | -1.40 -1.41", "Hf3 | 0.53 -0.99 4.79 | 0.00 -0.01 -0.01 | 0.00 0.00 | 2.77 2.77", "O15 | -0.21 4.78 2.83 | 0.01 0.06 0.05 | 0.03 0.00 | -1.35 -1.37", "O16 | -1.17 3.02 4.41 | -0.01 0.05 0.07 | 0.02 0.00 | -1.35 -1.36", "O17 | -2.99 5.28 3.79 | -0.01 0.01 0.00 | 0.00 0.00 | -1.41 -1.41"]}, "curves_in_HSE06": {"columns": "x | Q in u½Å | the cell's energy in eV above its own minimum, of Ca_Hf–Mg_Hf(0) | of Ca_Hf–Mg_Hf(-1). Brackets mark a point that the curve leaves out, as one charge's electrons are changing their state there or before it, and a dash one that wasn't obtained.", "points": ["-1.72 | -5.98 | 2.611 | (4.925)", "-1.27 | -4.43 | 1.407 | (3.690)", "-0.84 | -2.93 | 0.607 | (2.857)", "-0.43 | -1.49 | 0.153 | 1.996", "0.00 | 0.00 | 0.000 | 1.019", "0.25 | 0.87 | 0.049 | 0.588", "0.50 | 1.74 | 0.184 | 0.269", "0.75 | 2.61 | (0.359) | 0.069", "1.00 | 3.48 | (0.459) | 0.000", "1.36 | 4.73 | (0.612) | 0.154", "1.70 | 5.93 | (1.052) | 0.620", "2.03 | 7.08 | (1.825) | 1.423", "2.36 | 8.24 | – | 2.629"]}, "host_crystal": {"primitive_cell_Å": ["5.1136 0.0000 -0.0068", "0.0000 5.1816 0.0000", "-0.8647 0.0000 5.2237"], "supercell_matrix": [[-1, 2, -1], [1, 2, 1], [2, -1, -1]], "nearest_image_Å": 12.4, "means_over_directions_in_r²SCAN": {"optical_permittivity": 4.55, "static_permittivity": 17.6, "mean_longitudinal_optical_phonon_meV": 83}, "masses_of_one_band_and_valley_in_HSE06": {"electron": {"density_of_states": 1.6, "harmonic_mean": 1.3}, "hole": {"density_of_states": 3.1, "harmonic_mean": 2.7}}}, "notes_on_the_results": {"notes_with_values_in_HSE06_unless_they_name_another_method": ["This Ca_Hf–Mg_Hf(0) lies 0.83 eV above the lowest that was found at that charge, and so is metastable. The level between the two charges' lowest states is at 1.43 eV from the valence band's edge.", "Ca_Hf–Mg_Hf(0) has opposed moments, and may be a broken-symmetry stand-in for its true spin state.", "Ca_Hf–Mg_Hf(-1) is never the lowest charge (a negative U), by at least 0.06 eV: 0 and -2 are equal at 1.37 eV from the valence band's edge.", "In HSE06 and DD-r²SCAN Ca_Hf–Mg_Hf(-1) changes its electronic state on the way to the conduction band, probably as its remaining hole hops to the carrier's atom. Its curve is extended from before that change.", "In r²SCAN a carrier spread over the cell on relaxing, so there are no values."]}, "run_times": ["HSE06 relaxation and search for lower electronic states in our DFT code, 4 runs (144 atoms): 35 to 129 s each on one H100.", "HSE06 in our DFT code: both charges' relaxations, the points of both curves, and the searches for lower electronic states (144 atoms): 328 s on one H100.", "HSE06 relaxation of the perfect supercell, and band edges in the primitive cell, in our DFT code (144 atoms): 19 s on one H200.", "HSE06 electron–phonon couplings with the band edges in our DFT code (144 atoms): 135 s on one H100.", "DD-r²SCAN in our DFT code: both charges' relaxations, the points of both curves, and the searches for lower electronic states (144 atoms): 421 s on one H100.", "DD-r²SCAN relaxation of the perfect supercell, and band edges in the primitive cell, in our DFT code (144 atoms): 17 s on one H200.", "HISS in our DFT code: both charges' relaxations, the points of both curves, and the searches for lower electronic states (144 atoms): 440 s on one H100.", "HISS relaxation of the perfect supercell, and band edges in the primitive cell, in our DFT code (144 atoms): 49 s on one H200.", "r²SCAN in our DFT code: both charges' relaxations, the points of both curves, and the searches for lower electronic states (144 atoms): 1,987 s on 32 vCPUs (AMD EPYC 9755).", "r²SCAN relaxation of the perfect supercell, and band edges in the primitive cell, in our DFT code (144 atoms): 20 s on 32 vCPUs (AMD EPYC)."]}